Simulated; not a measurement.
{"formula": "Cd2GeP4", "space_group": "Pnma", "property": "spin–orbit splittings at the band edges", "method": {"name": "r²SCAN with spin–orbit coupling", "program": "dft", "known_error": "In our tests on 11 semiconductors with no atom heavier than tellurium, r²SCAN's split-off energies were typically 5% under the measured ones (in Carrier and Wei, arXiv:cond-mat/0403409), while its gaps are usually too narrow, and its spin splittings have had only one test against measurement (Sakano et al., arXiv:1205.3005)."}, "notes": ["The bands, and so the gap, were made self-consistent with spin–orbit coupling, with no atom moved.", "The crystal has an inversion, which with time reversal keeps every level twofold, so no band's spins are split.", "Coordinates of k are in the reciprocal axes of the conventional cell."], "structure": {"cell": {"a": 7.056, "b": 7.043, "c": 12.35}, "sites": [["Cd", "8d", 0.0914, 0.0185, 0.1331], ["Ge", "4c", 0.418, 0.25, 0.9206], ["P", "4c", 0.0959, 0.25, 0.4168], ["P", "4c", 0.0992, 0.25, 0.9621], ["P", "8d", 0.0433, 0.5151, 0.6708]], "relaxed_in": "r²SCAN", "starting_structure": "a guess, made by putting other elements into another crystal's structure, and relaxing or resizing it with learned potentials"}, "values": {"r²SCAN_gap_without_the_coupling_eV": 0.86, "r²SCAN_gap_with_the_coupling_eV": 0.86, "valence_top_at": "Γ", "conduction_bottom_at": "near k = (0.42, 0, 0)", "valence_spin_splitting_meV": 0, "valence_spin_splitting_coefficient_α_eV_Å": 0, "conduction_spin_splitting_meV": 0, "conduction_spin_splitting_coefficient_α_eV_Å": 0}, "ground_state": {"method": "r²SCAN", "program": "dft", "energy_above_hull_meV_per_atom": 31, "magnetic_order": "none"}, "notes_on_the_results": {"notes": ["Without the coupling, the valence edge at Γ has three levels within 275 meV. With it, the second pair of levels there lies 263 meV lower than the first, and the third 275 meV lower. The closest fit to one threefold level has a split-off energy of under 1 meV. That doesn't count as a value, since unrelated levels can fit so small an energy by chance.", "Without the coupling, the conduction edge isn't a threefold level that lies clear of the other bands, so it gets no split-off energy.", "The remaining notes are on the crystal's structure and ground state.", "At its size, the gap in r²SCAN is typically 20 to 40% too narrow, by our tests, and can be under half the real one."]}, "run_times": {"this_property": ["r²SCAN+SOC single point with band energies (28 atoms, 36 k-points, with a search for the band edges over many further k-points): 43 s on 16 vCPUs (AMD EPYC)."]}}